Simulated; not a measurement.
{"formula": "Na3(NO3)(SO4)·H2O", "space_group": "P2_1/m", "property": "refractive index and optical absorption", "method": {"name": "r²SCAN+rVV10 by independent particles, moved to HSE06's gap, without excitons, local fields, phonons or spin–orbit coupling", "program": "dft", "known_error": "In our tests on 54 crystals with direct gaps over 1.2 eV, it missed the refractive index measured below the gap by 3% on average, while Abbe numbers were about a quarter too high, and absorption near the edge was often only half the measured."}, "notes": ["Local fields would lower the index and the absorption most for light polarised perpendicular to its layers. In our tests on four layered semiconductors, that index less the one within the layers was 0.2 to 0.6 too high, so a large birefringence may be half the real one, and a small one many times too small or of the wrong sign.", "The nitrate ion also absorbs light near 4.1 eV, by an excitation within the ion, which a band gap leaves out (in water at 303 nm: Holliman et al., 2017, Sci. Rep. 7, 11105).", "Coordinates of k are in the reciprocal axes of the conventional cell.", "The remaining notes are on the crystal's structure and ground state.", "The gap in r²SCAN+rVV10 is typically 20 to 30% too narrow, by our tests."], "caution": "Some of these results are doubtful; see the notes after them.", "values": {"refractive_index_at_long_wavelengths": 1.5, "electronic_permittivity": 2.25, "refractive_index_at_589_nm": 1.51, "refractive_index_at_589_nm_by_polarisation": {"along b": 1.43, "at 28° from c": 1.55, "at 15° from a": 1.55}, "birefringence_at_long_wavelengths": 0.121, "birefringence_at_589_nm": 0.129, "abbe_number": 56, "onset_of_direct_absorption_at_1_per_μm_eV": 5.22, "onset_above_band_gap_eV": 0.04, "onset_of_direct_absorption_at_10_per_μm_eV": 6.55, "direct_absorption_at_589_nm_per_μm": 0, "efficiency_of_an_ideal_solar_cell_0.5_μm_thick_by_direct_absorption_percent": 0.0}, "measured": ["Measured: refractive index 1.481 (darapskite, at 589 nm, single listed index)."], "structure": {"cell": {"a": 5.096, "b": 6.848, "c": 10.501, "beta": 102.79}, "sites": [["Na", "2e", 0.229, 0.25, 0.4013], ["Na", "4f", 0.3672, 0.0031, 0.7257], ["N", "2e", 0.0692, 0.25, 0.1194], ["H", "2e", 0.3202, 0.25, 0.9416], ["H", "2e", 0.6277, 0.25, 0.9407], ["S", "2e", 0.829, 0.25, 0.58], ["O", "2e", -0.0043, 0.25, 0.9978], ["O", "2e", 0.1277, 0.25, 0.6019], ["O", "2e", 0.3152, 0.25, 0.172], ["O", "2e", 0.4475, 0.25, 0.8848], ["O", "2e", 0.717, 0.25, 0.436], ["O", "2e", 0.8987, 0.25, 0.189], ["O", "4f", 0.2592, 0.5736, 0.3608]], "relaxed_in": "r²SCAN+rVV10", "starting_structure": "a calculated one from the Materials Project"}, "ground_state": {"method": "r²SCAN+rVV10", "program": "dft", "energy_above_hull_meV_per_atom": 4, "magnetic_order": "none"}, "notes_on_the_results": {"notes": ["Every transition is moved up by 1.36 eV, which makes the least direct gap 5.21 eV, as in HSE06. The band gap in HSE06 is 5.18 eV, and without phonons nothing is absorbed between the two.", "The transition across r²SCAN+rVV10's least direct gap, at the zone-boundary point k = (0, 0, 0.5), is weak: its Kane energy 2|p|²/m is 0.05 eV, as a mean over polarisations. The first transition at that point whose mean Kane energy is 1 eV or more lies 1.83 eV higher.", "Some polarisation reaches 1 per μm at 5.21 eV, but from 5.71 to 6.43 eV none does, and only at 6.64 eV do they all. The first polarisation lies perpendicular to the ab plane and the last at 7° from a, 83° apart. In between, the strongest absorption falls back to 0.00 per μm, at 6.15 eV.", "Up to 12 eV, the mean ε₂, smoothed by 0.1 eV, has peaks of 3.3 at 7.1 eV and 2.4 at 11.6 eV.", "A weaker band lies below the main absorption, and the onset at 1 per μm may be either's.", "The onsets share the error of HSE06's gap. In our tests on crystals other than halides to which it gave 4 to 6 eV, HSE06 missed 14 measured band gaps by 0.4 eV on average, nearly always too narrow, and 28 edges of absorption by as much, either way."]}, "run_times": {"this_property": ["HSE06 single point with band energies (30 atoms, 16 k-points, bands at 6 k-points): 22 s on 16 vCPUs (AMD EPYC).", "r²SCAN+rVV10 single point with independent-particle optics (30 atoms, 48 k-points, 169 bands, k·p interpolation between the k-points): 19 s on 16 vCPUs (AMD EPYC).", "r²SCAN+rVV10 single point with independent-particle optics (30 atoms, 48 k-points, 1 k-point for the optics, 49 empty bands): 20 s on 16 vCPUs (Intel Xeon).", "Together these used 16 vCPU-minutes."]}}